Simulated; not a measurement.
{"formula": "Ca2MnO4", "space_group": "I4/mmm", "property": "band gap and magnetic moments under pressure", "method": {"name": "r²SCAN+U (U = 1.7 eV on Mn), from cells of slightly less and more volume with the shape and atoms relaxed, at 0 K", "program": "dft", "known_error": "In our tests of r²SCAN on nine mostly stiff crystals without moments, the gap's dE/d ln V was on average 1.0 eV from the measured one and its dE/dP 7 meV per GPa, though a soft crystal's error per GPa can be many times that, and those tests say nothing of a magnet's slopes."}, "notes": ["The remaining notes are on the crystal's structure and ground state.", "A real form can lie above another if it is made at high pressure or temperature. DFT can also misrank two forms, as r²SCAN puts rutile above anatase, and hcp Co above bcc.", "In our tests on oxides, the gap in r²SCAN with a U missed measured ones by 0.5 eV on average, and was about as often too wide as too narrow.", "r²SCAN+U can choose the wrong magnetic order, or give one to a crystal that really has none."], "caution": "The crystal's structure or ground state is in some doubt; see the notes after the results.", "values": {"gap_slope_with_pressure_meV_per_GPa": 30.3, "gap_slope_with_log_volume_eV": -4.81, "least_direct_gap_slope_with_log_volume_eV": -4.81, "log_moment_slope_with_log_volume": 0.4, "hydrostatic_bulk_modulus_GPa": 159}, "structure": {"cell": {"a": 3.692, "c": 11.815}, "sites": [["Ca", "4e", 0, 0, 0.3547], ["Mn", "2a", 0, 0, 0], ["O", "4c", 0, 0.5, 0], ["O", "4e", 0, 0, 0.1628]], "relaxed_in": "r²SCAN+U (U = 1.7 eV on Mn)", "starting_structure": "a calculated one from the Materials Project"}, "ground_state": {"method": "r²SCAN+U", "program": "dft", "energy_above_hull_meV_per_atom": 7, "band_gap_eV": 1.4, "magnetic_order": "antiferromagnetic"}, "notes_on_the_results": {"notes": ["With 2% less and more volume (steps of 0.02 in ln V), and the shape and atoms relaxed, in the same magnetic order, the pressure changes by +3.31 and −3.03 GPa, which is a bulk modulus of 159 GPa. Each 1% of volume changes a by 0.34% and c by 0.32%.", "The r²SCAN+U gap changes by +97 meV when squeezed and by −95 meV when stretched, so dE/d ln V is −4.81 eV and dE/dP is 30.3 meV per GPa.", "The gap stays direct, so the least direct gap has nearly the same slope.", "The integral of the spin density's size, which is 0.45 μB per atom, changes by −0.78% when squeezed and by +0.81% when stretched, so d ln m/d ln V is 0.40.", "The remaining notes are on the crystal's structure and ground state.", "The crystal lies 7 meV per atom above another structure of this formula, one from the Materials Project in space group I4_1/acd."]}, "run_times": {"this_property": ["r²SCAN+U relaxation in a fixed cell, 6 runs (14 atoms, 256 k-points, spin-polarised): from 15 s (2 steps) to 66 s (4 steps) on 16 vCPUs (AMD EPYC), summing to 2.5 min.", "r²SCAN+U single point with band energies, 3 runs (14 atoms, 256 k-points, bands at 47 k-points, spin-polarised): 10 to 15 s each on 16 vCPUs (AMD EPYC), summing to 35 s.", "Together these used 50 vCPU-minutes."]}}